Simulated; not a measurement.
{"formula": "Pd14ZnAl", "space_group": "P4/mmm", "property": "Bader charges", "method": {"name": "r²SCAN, with Bader's analysis of the density", "program": "our DFT code", "known_error": "In our tests on over 100 crystals, our DFT code's and VASP's mean charges of an element differed by 0.01 e in the median, and by about 0.3 e at most, in perchlorates, where our DFT code's match a calculation with all the electrons."}, "notes": ["Sites are numbered by element in the order of the structure's list, and are given only where an element's atoms differ by 0.05 e or more.", "A Bader charge is not an oxidation state: in a salt it's usually smaller, and in an alloy it also counts how the atoms share the space.", "Our own script averages the atoms' charges, and gives any maximum of the density on a bond between two like atoms of a non-metal or metalloid to those atoms.", "Electrons between the atoms, as in an electride, count as an atom's unless the density has a maximum there."], "values": {"mean_charges_e": {"Pd": -0.17, "Zn": 0.59, "Al": 1.85}, "charges_of_unlike_sites_e": {"Pd1": -0.04, "Pd2": -0.01, "Pd3": -0.29, "Pd4": -0.05, "Pd5": -0.22}, "mean_basin_volumes_Å3": {"Pd": 15.5, "Zn": 10.9, "Al": 6.7}}, "structure": {"cell": {"a": 5.524, "c": 7.709}, "sites": [["Pd", "1a", 0, 0, 0], ["Pd", "1c", 0.5, 0.5, 0], ["Pd", "2e", 0, 0.5, 0.5], ["Pd", "2f", 0, 0.5, 0], ["Pd", "8r", 0.2511, 0.2511, 0.2575], ["Zn", "1b", 0, 0, 0.5], ["Al", "1d", 0.5, 0.5, 0.5]], "relaxed_in": "r²SCAN", "starting_structure": "a calculated one from the Alexandria database"}, "ground_state": {"method": "r²SCAN", "program": "our DFT code", "energy_above_hull_meV_per_atom": 10, "magnetic_order": "none"}, "run_times": {"this_property": ["Our DFT code, r²SCAN single point with Bader charges (16 atoms, 864 k-points): 32 s on 16 vCPUs (AMD EPYC)."]}}